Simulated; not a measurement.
{"formula": "SmScO3", "space_group": "Pnma", "property": "Bader charges", "method": {"name": "r²SCAN, with Bader's analysis of the density", "program": "our DFT code", "known_error": "In our tests on ten compounds of lanthanides with 4f in the core, our DFT code's charge on the lanthanide was 0.03 to 0.08 e higher than VASP's, and no other element's differed by more."}, "notes": ["A Bader charge is not an oxidation state: in a salt it's usually smaller, and in an alloy it also counts how the atoms share the space.", "Our own script averages the atoms' charges, and gives any maximum of the density on a bond between two like atoms of a non-metal or metalloid to those atoms.", "The remaining notes are on the crystal's structure and ground state.", "Sm is calculated as trivalent, with its 4f electrons held in the core, so their moment and levels are left out. Its PAW file is pslibrary's, regenerated with an added f projector that was set by agreement with VASP.", "Sm's empty 4f level may really lie below the conduction band, and narrow the gap.", "The gap in r²SCAN is usually too narrow, unless a real 4f level lies inside it."], "caution": "The crystal's structure or ground state is in some doubt; see the notes after the results.", "structure": {"cell": {"a": 5.774, "b": 7.966, "c": 5.513}, "sites": [["Sm", "4c", 0.0603, 0.25, 0.4825], ["Sc", "4a", 0, 0, 0], ["O", "4c", 0.4542, 0.25, 0.6167], ["O", "8d", 0.1971, 0.5612, 0.6952]], "relaxed_in": "r²SCAN", "starting_structure": "a measured one from the Crystallography Open Database"}, "values": {"mean_charges_e": {"Sm": 2.17, "Sc": 2.07, "O": -1.42}, "mean_basin_volumes_Å3": {"Sm": 15.2, "Sc": 8.1, "O": 13.4}}, "ground_state": {"method": "r²SCAN", "program": "our DFT code", "energy_above_hull_meV_per_atom": 0, "magnetic_order_without_4f_moments": "none"}, "notes_on_the_results": {"notes": ["The remaining notes are on the crystal's structure and ground state.", "Learned potentials relaxed some other structures of this formula and put them higher, and DFT didn't calculate them, so one may still be lower."]}, "run_times": {"this_property": ["Our DFT code, r²SCAN single point with Bader charges (20 atoms, 150 k-points): 29 s on 4 vCPUs (AMD EPYC)."]}}